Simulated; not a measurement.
{"formula": "Bi2Te3", "space_group": "C2/m", "property": "point defect", "of": {"defect": "Pb on Bi's site", "site": ["Bi", "4i", 0.2319, 0, 0.6937]}, "method": {"name": "HSE06 supercell at one k-point, with the atoms held where r²SCAN+rVV10 left them after a search in PBEsol, and corrected for its size", "program": "VASP 6.6.1, with our DFT code for the band gap and the permittivities, and pydefect 0.10.1 for the correction", "known_error": "Only two deep acceptors' levels were checked, which were 0.06 and 0.13 eV deeper than measured."}, "notes": ["Charges from +1 to −1 were calculated, in a supercell of 50 atoms whose images lie 10.2 Å apart. There, at one mean-value k-point, away from Γ, VASP relaxed eight defect structures with PBEsol, and then, with r²SCAN+rVV10, the best at each charge that the defect held. A relaxation stops, often at its first step in the second functional, once it is predicted to gain under 4 meV more in the first or 8 meV in the second, and that gain is counted. One that runs out of steps may have up to 50 meV left. The size correction (after Kumagai and Oba) uses a static permittivity of 20 to 104 by axis, from our DFT code's perturbation theory with r²SCAN. That functional gives this crystal a direct gap of only 0.52 eV, so the permittivity is a rough one, from a coarse k-mesh that avoids the points of high symmetry. Of two sites it is on the one that is lowest at a charge of −1, by 0.01 eV in PBEsol. Its other charges were started only there, and on another site its levels may differ.", "Spin–orbit coupling is left out, and could move a level in the 6p shell of Pb by half an eV or more, though hardly one in its 6s shell.", "Only the nearest neighbours are listed, so longer bonds may be left out.", "The remaining notes are on the crystal's structure and ground state.", "Without spin–orbit coupling, the gap in r²SCAN+rVV10 of a compound of Pb, Bi or Po can be far wider than the real one, as it is in PbTe and Bi₂Te₃.", "With spin–orbit coupling a gap in r²SCAN+rVV10 is usually too narrow, so it needn't be nearer the real one than the gap without."], "caution": "Some of these results are doubtful; see the notes after them.", "values": {"host_band_gap_eV": 0.54, "stable_charges": [1, -1], "transition_levels": [{"charges": "+1/-1", "above_valence_band_eV": 0.36, "below_conduction_band_eV": 0.18}]}, "structure": {"cell": {"a": 15.743, "b": 4.322, "c": 10.221, "beta": 94.42}, "sites": [["Bi", "4i", 0.0225, 0, 0.2891], ["Bi", "4i", 0.2319, 0, 0.6937], ["Te", "4i", 0.1737, 0, 0.1364], ["Te", "4i", 0.3641, 0, 0.5049], ["Te", "4i", 0.4288, 0, 0.1387]], "relaxed_in": "r²SCAN+rVV10", "starting_structure": "a calculated one from the Materials Cloud three-dimensional crystals database, as copied in the data set Massive Atomic Diversity"}, "ground_state": {"method": "r²SCAN+rVV10", "program": "our DFT code", "energy_above_hull_meV_per_atom": 66, "magnetic_order": "none"}, "notes_on_the_results": {"notes": ["VASP then ran HSE06 on three of the defect's structures and on the perfect cell, with the atoms held. Those are the states that were stable in r²SCAN or might become so, and the hybrid hasn't tested any other charge. The valence-band top is the perfect cell's highest level, moved by r²SCAN's step from its k-point to the true top, and the gap of 0.5 eV is HSE06's by our DFT code. Spin–orbit coupling is left out, and may narrow that gap by up to about 1 eV.", "As the Fermi level rises through the gap, the defect's charge goes from +1 to −1. (+1/−1) lies 0.36 eV above the valence-band top and 0.18 eV below the conduction-band bottom. It takes more than one electron at once (negative U), and there the charge 0 lies 0.18 eV higher by a hydrogen-like estimate.", "Counting from the valence-band top, the study from r²SCAN+rVV10's energies, in the same gap, has (+1/−1) at 0.33 eV.", "At a charge of −1, it has 7 Te at 3.05 to 3.67 Å, where Bi had 7 Te at 2.95 to 3.83 Å. At a charge of +1, it has 7 Te at 3.15 to 3.76 Å, where Bi had 7 Te at 2.95 to 3.83 Å.", "The remaining notes are on the crystal's structure and ground state.", "The crystal lies 66 meV per atom above another structure of this formula, a measured one (COD 9012064) in space group R-3m."]}, "run_times": {"this_property": ["Our DFT code, r²SCAN single point, 2 runs (10 atoms): 9 s (36 k-points) and 16 s (120 k-points) on 4 vCPUs (AMD EPYC).", "Our DFT code, r²SCAN single point with band energies, 3 runs (10 atoms, 81 k-points): from 9 s (bands at 47 k-points) to 14 s (bands at 132 k-points) on 16 vCPUs, summing to 35 s.", "Our DFT code, r²SCAN single point with band energies, 2 runs (10 atoms): 14 s (60 k-points, bands at 4 k-points) and 16 s (81 k-points, bands at 20 k-points) on 4 vCPUs (AMD EPYC).", "Our DFT code, HSE06 single point with band energies (10 atoms, 60 k-points, bands at 8 k-points): 5.0 min on 16 vCPUs (Intel Xeon).", "Our DFT code, r²SCAN DFPT permittivity and Born charges with their ground state (10 atoms, 30 k-points): 2.4 min on 16 vCPUs (AMD EPYC).", "Our DFT code, r²SCAN DFPT Γ-point phonons with their ground state (10 atoms, 30 k-points): 7.5 min on 16 vCPUs (AMD EPYC).", "pydefect, finite-size charge corrections, 9 runs: 2 to 4 s each on 4 vCPUs, summing to 24 s.", "Its runs, timed or not, include those on the perfect crystal, and the semilocal search for the defect's structures."]}}